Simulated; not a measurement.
{"formula": "BaP4Te2", "space_group": "Pnma", "property": "infrared spectrum", "method": {"name": "r²SCAN+rVV10, from the harmonic vibrations at Γ and the Born charges, with the response to a field in r²SCAN", "program": "dft", "known_error": "In our tests of r²SCAN on 200 measured infrared and Raman lines of 41 crystals, half of the frequencies were within 1.6% and nine in ten within 7%, soft ones worst, but no intensity was compared with a measurement."}, "notes": ["By symmetry, the optical modes are 13Ag + 8B1g + 13B2g + 8B3g, seen in Raman spectra alone; 12B1u + 7B2u + 12B3u, seen in infrared spectra alone; and 8Au, seen in neither.", "Only a few kinds of bond are examined in naming a mode's motion, so it may also stretch others.", "The lines are at their harmonic, transverse frequencies. Stability away from Γ wasn't calculated. Intensities are areas, averaged over directions and for a mole of the formula as it's written. A relative one has the largest as 100, and is null where symmetry forbids the line. Brackets give the direction of the field that is absorbed. Only the main shares of the kinetic energy are given.", "The values leave out spin–orbit coupling.", "The remaining notes are on the crystal's structure and ground state.", "The gap in r²SCAN+rVV10 is typically 20 to 30% too narrow, by our tests."], "caution": "Some of these results are doubtful; see the notes after them.", "values": {"infrared_active_lines": 31, "strongest_line_cm-1": 75, "its_intensity_km_per_mol": 105, "total_intensity_km_per_mol": 602, "highest_polar_longitudinal_frequency_cm-1": 486, "lines": [{"frequency_cm-1": 26, "symmetry": "B3u (∥ a)", "relative_intensity": 2, "raman_active": false, "kinetic_energy": "Te 37%, Ba 32%, P 31%"}, {"frequency_cm-1": 39, "symmetry": "Au", "relative_intensity": null, "raman_active": false, "kinetic_energy": "Te 66%, P 26%"}, {"frequency_cm-1": 40, "symmetry": "Ag", "relative_intensity": null, "raman_active": true, "kinetic_energy": "Te 68%, Ba 21%"}, {"frequency_cm-1": 46, "symmetry": "B3g", "relative_intensity": null, "raman_active": true, "kinetic_energy": "Ba 61%, Te 38%"}, {"frequency_cm-1": 50, "symmetry": "B1u (∥ c)", "relative_intensity": 3, "raman_active": false, "kinetic_energy": "Te 65%, Ba 22%"}, {"frequency_cm-1": 52, "symmetry": "Au", "relative_intensity": null, "raman_active": false, "kinetic_energy": "Ba 44%, Te 34%, P 21%"}, {"frequency_cm-1": 54, "symmetry": "B2g", "relative_intensity": null, "raman_active": true, "kinetic_energy": "Te 52%, Ba 36%"}, {"frequency_cm-1": 55, "symmetry": "B1g", "relative_intensity": null, "raman_active": true, "kinetic_energy": "Ba 63%, Te 36%"}, {"frequency_cm-1": 62, "symmetry": "B2u (∥ b)", "relative_intensity": 20, "raman_active": false, "kinetic_energy": "Te 78%, Ba 21%"}, {"frequency_cm-1": 63, "symmetry": "B1u (∥ c)", "relative_intensity": 10, "raman_active": false, "kinetic_energy": "Te 59%, P 21%, Ba 20%"}, {"frequency_cm-1": 64, "symmetry": "B3u (∥ a)", "relative_intensity": 0, "raman_active": false, "kinetic_energy": "Te 85%"}, {"frequency_cm-1": 64, "symmetry": "B2g", "relative_intensity": null, "raman_active": true, "kinetic_energy": "Ba 51%, Te 46%"}, {"frequency_cm-1": 66, "symmetry": "Ag", "relative_intensity": null, "raman_active": true, "kinetic_energy": "Ba 92%"}, {"frequency_cm-1": 68, "symmetry": "B1u (∥ c)", "relative_intensity": 6, "raman_active": false, "kinetic_energy": "Te 53%, Ba 40%"}, {"frequency_cm-1": 70, "symmetry": "B2g", "relative_intensity": null, "raman_active": true, "kinetic_energy": "Te 55%, Ba 37%"}, {"frequency_cm-1": 70, "symmetry": "Ag", "relative_intensity": null, "raman_active": true, "kinetic_energy": "Te 56%, Ba 35%"}, {"frequency_cm-1": 74, "symmetry": "B3g", "relative_intensity": null, "raman_active": true, "kinetic_energy": "Te 95%"}, {"frequency_cm-1": 75, "symmetry": "B1g", "relative_intensity": null, "raman_active": true, "kinetic_energy": "Te 88%"}, {"frequency_cm-1": 75, "symmetry": "B3u (∥ a)", "relative_intensity": 100, "raman_active": false, "kinetic_energy": "Ba 65%, Te 31%"}, {"frequency_cm-1": 76, "symmetry": "B1u (∥ c)", "relative_intensity": 0, "raman_active": false, "kinetic_energy": "Te 56%, Ba 32%"}, {"frequency_cm-1": 76, "symmetry": "B2u (∥ b)", "relative_intensity": 3, "raman_active": false, "kinetic_energy": "P 66%, Ba 23%"}, {"frequency_cm-1": 78, "symmetry": "Ag", "relative_intensity": null, "raman_active": true, "kinetic_energy": "Te 70%, Ba 25%"}, {"frequency_cm-1": 80, "symmetry": "Au", "relative_intensity": null, "raman_active": false, "kinetic_energy": "P 40%, Te 33%, Ba 26%"}, {"frequency_cm-1": 81, "symmetry": "B2g", "relative_intensity": null, "raman_active": true, "kinetic_energy": "Te 48%, Ba 45%"}, {"frequency_cm-1": 83, "symmetry": "B3u (∥ a)", "relative_intensity": 0, "raman_active": false, "kinetic_energy": "Te 54%, Ba 32%"}, {"frequency_cm-1": 86, "symmetry": "B1u (∥ c)", "relative_intensity": 46, "raman_active": false, "kinetic_energy": "Ba 48%, Te 41%"}, {"frequency_cm-1": 87, "symmetry": "Ag", "relative_intensity": null, "raman_active": true, "kinetic_energy": "Te 71%, Ba 21%"}, {"frequency_cm-1": 90, "symmetry": "B3u (∥ a)", "relative_intensity": 44, "raman_active": false, "kinetic_energy": "Te 72%, Ba 24%"}, {"frequency_cm-1": 90, "symmetry": "B2g", "relative_intensity": null, "raman_active": true, "kinetic_energy": "Te 71%, Ba 25%"}, {"frequency_cm-1": 100, "symmetry": "Ag", "relative_intensity": null, "raman_active": true, "kinetic_energy": "Te 95%"}, {"frequency_cm-1": 106, "symmetry": "B2g", "relative_intensity": null, "raman_active": true, "kinetic_energy": "Te 95%"}, {"frequency_cm-1": 106, "symmetry": "B3g", "relative_intensity": null, "raman_active": true, "kinetic_energy": "Te 63%, Ba 35%"}, {"frequency_cm-1": 107, "symmetry": "B1g", "relative_intensity": null, "raman_active": true, "kinetic_energy": "Te 70%, Ba 26%"}, {"frequency_cm-1": 107, "symmetry": "Au", "relative_intensity": null, "raman_active": false, "kinetic_energy": "Te 62%, Ba 19%, P 19%"}, {"frequency_cm-1": 108, "symmetry": "B2u (∥ b)", "relative_intensity": 63, "raman_active": false, "kinetic_energy": "Te 58%, Ba 29%"}, {"frequency_cm-1": 127, "symmetry": "B3u (∥ a)", "relative_intensity": 2, "raman_active": false, "kinetic_energy": "P 72%, Te 26%"}, {"frequency_cm-1": 128, "symmetry": "B1u (∥ c)", "relative_intensity": 22, "raman_active": false, "kinetic_energy": "P 67%, Te 32%"}, {"frequency_cm-1": 135, "symmetry": "B3g", "relative_intensity": null, "raman_active": true, "kinetic_energy": "P 97%"}, {"frequency_cm-1": 136, "symmetry": "B1g", "relative_intensity": null, "raman_active": true, "kinetic_energy": "P 94%"}, {"frequency_cm-1": 151, "symmetry": "B3u (∥ a)", "relative_intensity": 3, "raman_active": false, "kinetic_energy": "P 79%"}, {"frequency_cm-1": 153, "symmetry": "B1u (∥ c)", "relative_intensity": 10, "raman_active": false, "kinetic_energy": "P 79%"}, {"frequency_cm-1": 172, "symmetry": "B2u (∥ b)", "relative_intensity": 6, "raman_active": false, "kinetic_energy": "P 97%"}, {"frequency_cm-1": 173, "symmetry": "Au", "relative_intensity": null, "raman_active": false, "kinetic_energy": "P 95%"}, {"frequency_cm-1": 175, "symmetry": "B2g", "relative_intensity": null, "raman_active": true, "kinetic_energy": "P 89%"}, {"frequency_cm-1": 178, "symmetry": "Ag", "relative_intensity": null, "raman_active": true, "kinetic_energy": "P 89%"}, {"frequency_cm-1": 200, "symmetry": "Au", "relative_intensity": null, "raman_active": false, "kinetic_energy": "P 99%"}, {"frequency_cm-1": 200, "symmetry": "B2u (∥ b)", "relative_intensity": 0, "raman_active": false, "kinetic_energy": "P 99%"}, {"frequency_cm-1": 220, "symmetry": "B3u (∥ a)", "relative_intensity": 19, "raman_active": false, "kinetic_energy": "P 90%"}, {"frequency_cm-1": 221, "symmetry": "B1u (∥ c)", "relative_intensity": 5, "raman_active": false, "kinetic_energy": "P 90%"}, {"frequency_cm-1": 242, "symmetry": "B1g", "relative_intensity": null, "raman_active": true, "kinetic_energy": "P 100%"}, {"frequency_cm-1": 243, "symmetry": "B3g", "relative_intensity": null, "raman_active": true, "kinetic_energy": "P 100%"}, {"frequency_cm-1": 252, "symmetry": "Ag", "relative_intensity": null, "raman_active": true, "kinetic_energy": "P 93%"}, {"frequency_cm-1": 255, "symmetry": "B2g", "relative_intensity": null, "raman_active": true, "kinetic_energy": "P 94%"}, {"frequency_cm-1": 271, "symmetry": "B1u (∥ c)", "relative_intensity": 13, "raman_active": false, "kinetic_energy": "P 89%"}, {"frequency_cm-1": 271, "symmetry": "B3u (∥ a)", "relative_intensity": 87, "raman_active": false, "kinetic_energy": "P 89%"}, {"frequency_cm-1": 297, "symmetry": "B2g", "relative_intensity": null, "raman_active": true, "kinetic_energy": "P 93%"}, {"frequency_cm-1": 298, "symmetry": "Ag", "relative_intensity": null, "raman_active": true, "kinetic_energy": "P 93%"}, {"frequency_cm-1": 309, "symmetry": "B2g", "relative_intensity": null, "raman_active": true, "kinetic_energy": "P 87%"}, {"frequency_cm-1": 310, "symmetry": "Ag", "relative_intensity": null, "raman_active": true, "kinetic_energy": "P 88%"}, {"frequency_cm-1": 315, "symmetry": "B3u (∥ a)", "relative_intensity": 13, "raman_active": false, "kinetic_energy": "P 87%"}, {"frequency_cm-1": 315, "symmetry": "B1u (∥ c)", "relative_intensity": 30, "raman_active": false, "kinetic_energy": "P 88%"}, {"frequency_cm-1": 415, "symmetry": "B1g", "relative_intensity": null, "raman_active": true, "kinetic_energy": "P 100%", "motion": "stretches P–P"}, {"frequency_cm-1": 415, "symmetry": "B3g", "relative_intensity": null, "raman_active": true, "kinetic_energy": "P 100%", "motion": "stretches P–P"}, {"frequency_cm-1": 427, "symmetry": "Au", "relative_intensity": null, "raman_active": false, "kinetic_energy": "P 100%", "motion": "stretches P–P"}, {"frequency_cm-1": 427, "symmetry": "B1u (∥ c)", "relative_intensity": 10, "raman_active": false, "kinetic_energy": "P 100%", "motion": "stretches P–P"}, {"frequency_cm-1": 427, "symmetry": "B3u (∥ a)", "relative_intensity": 1, "raman_active": false, "kinetic_energy": "P 100%", "motion": "stretches P–P"}, {"frequency_cm-1": 428, "symmetry": "B2u (∥ b)", "relative_intensity": 1, "raman_active": false, "kinetic_energy": "P 100%", "motion": "stretches P–P"}, {"frequency_cm-1": 430, "symmetry": "B1g", "relative_intensity": null, "raman_active": true, "kinetic_energy": "P 100%", "motion": "stretches P–P"}, {"frequency_cm-1": 430, "symmetry": "B3g", "relative_intensity": null, "raman_active": true, "kinetic_energy": "P 100%", "motion": "stretches P–P"}, {"frequency_cm-1": 433, "symmetry": "Ag", "relative_intensity": null, "raman_active": true, "kinetic_energy": "P 99%", "motion": "stretches P–P"}, {"frequency_cm-1": 434, "symmetry": "B2g", "relative_intensity": null, "raman_active": true, "kinetic_energy": "P 99%", "motion": "stretches P–P"}, {"frequency_cm-1": 436, "symmetry": "B2u (∥ b)", "relative_intensity": 9, "raman_active": false, "kinetic_energy": "P 100%", "motion": "stretches P–P"}, {"frequency_cm-1": 436, "symmetry": "Au", "relative_intensity": null, "raman_active": false, "kinetic_energy": "P 100%", "motion": "stretches P–P"}, {"frequency_cm-1": 449, "symmetry": "Ag", "relative_intensity": null, "raman_active": true, "kinetic_energy": "P 100%", "motion": "stretches P–P"}, {"frequency_cm-1": 450, "symmetry": "B2g", "relative_intensity": null, "raman_active": true, "kinetic_energy": "P 100%", "motion": "stretches P–P"}, {"frequency_cm-1": 459, "symmetry": "B3g", "relative_intensity": null, "raman_active": true, "kinetic_energy": "P 100%", "motion": "stretches P–P"}, {"frequency_cm-1": 459, "symmetry": "B1g", "relative_intensity": null, "raman_active": true, "kinetic_energy": "P 100%", "motion": "stretches P–P"}, {"frequency_cm-1": 483, "symmetry": "B1u (∥ c)", "relative_intensity": 17, "raman_active": false, "kinetic_energy": "P 100%", "motion": "stretches P–P"}, {"frequency_cm-1": 485, "symmetry": "B3u (∥ a)", "relative_intensity": 30, "raman_active": false, "kinetic_energy": "P 100%", "motion": "stretches P–P"}, {"frequency_cm-1": 491, "symmetry": "Ag", "relative_intensity": null, "raman_active": true, "kinetic_energy": "P 100%", "motion": "stretches P–P"}, {"frequency_cm-1": 497, "symmetry": "B2g", "relative_intensity": null, "raman_active": true, "kinetic_energy": "P 100%", "motion": "stretches P–P"}]}, "structure": {"cell": {"a": 16.564, "b": 6.498, "c": 7.095}, "sites": [["Ba", "4c", 0.1621, 0.25, 0.1003], ["P", "4c", 0.0967, 0.25, 0.6659], ["P", "4c", 0.3785, 0.25, 0.1206], ["P", "8d", 0.0651, 0.0063, 0.4619], ["Te", "4c", 0.2473, 0.25, 0.5952], ["Te", "4c", 0.4373, 0.25, 0.4404]], "relaxed_in": "r²SCAN+rVV10", "starting_structure": "a measured one from the Crystallography Open Database"}, "ground_state": {"method": "r²SCAN+rVV10", "program": "dft", "energy_above_hull_meV_per_atom": 0, "magnetic_order": "none"}, "notes_on_the_results": {"notes": ["The second strongest line, at 271 cm⁻¹, is 87% as strong as the strongest, so a small error could make them change places.", "The Born charges, as means over directions and each element's atoms, are 2.96 for Ba, −0.17 for P and −1.14 for Te. A line's dipole needn't follow from the mean Born charges, since their principal values run from −2.07 to 1.08 for P and from −2.96 to 1.87 for Te."]}, "run_times": {"this_property": ["r²SCAN+rVV10 finite-difference Γ-point phonons with their ground state (28 atoms, 32 k-points): 6.2 min on 16 vCPUs (AMD EPYC).", "r²SCAN DFPT permittivity and Born charges with their ground state (28 atoms, 32 k-points, further k-points of its own for the field's response): 3.5 min on 16 vCPUs (AMD EPYC).", "Together these used 2.6 vCPU-hours."]}}